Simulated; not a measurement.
{"formula": "ZrRhP", "space_group": "P2_1/m", "property": "optical response and colour of a metal", "method": {"name": "r²SCAN", "program": "dft", "known_error": "In our tests on 21 metals, its reflectance near 633 nm missed the measured one by 4 percentage points in the median, but by 19 to 28 in copper, TiN and AuAl₂, and in an earlier test by 38 in VN."}, "notes": ["The spectrum is that of independent particles, without local fields or spin–orbit coupling. The free electrons' damping isn't calculated, but taken as 0.1 eV. The transitions between bands are smeared by 0.1 eV, and their lifetimes, which would smooth peaks and dips, are left out.", "A reflectance is a flat surface's at normal incidence, and the colour is that of its mirror reflection in daylight. They and ε are means over polarisations. The film is free-standing and has that mean ε, and the sunlight is AM1.5G. The sphere is far smaller than the wavelength, and a value for a range is a mean over photon energy.", "The lowest plasmon is taken as the first energy at which ε₁ rises through zero with an ε₂ under 2, or under 5 if that zero is sharp. The strongest peak of energy loss can lie far higher. Over 8 eV ε₁ often grazes zero, so the plasmon can be many eV wide, and another zero could have counted. Its energy hasn't been tested against measurement."], "caution": "The crystal's structure or ground state is in some doubt; see the notes after the results.", "structure": {"cell": {"a": 6.481, "b": 3.823, "c": 11.131, "beta": 90.36}, "sites": [["Zr", "2e", 0.029, 0.25, 0.2095], ["Zr", "2e", 0.5297, 0.25, 0.1201], ["Zr", "2e", 0.6555, 0.25, 0.4212], ["Rh", "2e", 0.0099, 0.25, 0.5919], ["Rh", "2e", 0.1463, 0.25, 0.9581], ["Rh", "2e", 0.6303, 0.25, 0.7066], ["P", "2e", 0.2388, 0.25, 0.4171], ["P", "2e", 0.266, 0.25, 0.75], ["P", "2e", 0.7589, 0.25, 0.9176]], "relaxed_in": "r²SCAN", "starting_structure": "a calculated one from the Alexandria database"}, "values": {"unscreened_plasma_energy_of_free_electrons_eV": 2.19, "least_unscreened_plasma_energy_over_polarisations_eV": 1.51, "polarisation_of_plasmon_and_onset": "in the direction in which the crystal conducts best", "lowest_plasmon_eV": 20.34, "interband_onset_eV": null, "reflectance_percent": {"450 nm": 50, "550 nm": 54, "633 nm": 53, "650 nm": 53}, "permittivity_at_633_nm": {"ε1": 13, "ε2": 25}, "interband_ε2": {"0.5 eV": 26, "0.75 eV": 22, "1 eV": 20, "1.25 eV": 19, "1.5 eV": 20, "2 eV": 24, "3 eV": 18, "5 eV": 10}, "colour_CIELAB": {"L*": 78, "a*": -2, "b*": 3, "C*": 3}, "sunlight_absorbed_by_an_opaque_piece_percent": 49, "daylight_through_a_10_nm_film_percent": 17, "width_of_hyperbolic_range_eV": 0.0, "absorption_of_a_small_sphere_in_water_um2_per_um3": {"400 to 700 nm": 10, "700 to 1350 nm": 3.4}, "mean_interband_ε2_from_800_to_2500_nm": 21}, "ground_state": {"method": "r²SCAN", "program": "dft", "energy_above_hull_meV_per_atom": 19, "magnetic_order": "none"}, "notes_on_the_results": {"notes": ["The free electrons' plasma energy is 2.19 eV (3.0 along b, 1.8 nearly perpendicular to the ab plane and 1.5 at 4° from a). The plasmon is given for light polarised in the direction in which the crystal conducts best. That polarisation's ε₁ first rises through zero at 0.64 eV, but with an ε₂ of 25 that is too damped to count as a plasmon. The lowest zero that is sharp, or has little loss, is the plasmon at 20.34 eV.", "Up to 8 eV, the mean ε₂ of the transitions between bands has a local peak of 26 at 2.2 eV. For light polarised in the direction in which the crystal conducts best, the ε₂ of the transitions between bands is already over 1 at 0.3 eV, the lowest energy that is looked at, so no onset is given. A clear window, in which it stays under 1 just above the plasmon, is looked for only where the plasmon lies under 5 eV.", "At 633 nm, depending on the polarisation, the reflectance runs from 50 to 57%, a contrast of 7 points.", "The absorption of a small sphere of it in water has no strong, clear peak between 0.5 and 5 eV, but rises to 45 μm² per μm³ by 5 eV. The sphere's plasmon needs ε₁ near −3.5 and a small ε₂.", "From 3.87 eV to 6.88 eV, ε₁ is negative for one polarisation and positive for another, and that is the widest of several such stretches. But to count as hyperbolic it has to be larger in size than ε₂ in both, and no such range is 0.05 eV wide. Within that stretch it comes nearest at 4.28 eV, where ε is −1.6 + 13i along c and 2.5 + 10i along b.", "The remaining notes are on the crystal's structure and ground state.", "The crystal lies 19 meV per atom above another structure of this formula, one from the Materials Project in space group Pnma."]}, "run_times": {"this_property": ["r²SCAN single point with independent-particle optics (18 atoms, 210 k-points, 105-point k-mesh for the optics, 248 bands, k·p interpolation between the k-points): 3.3 min on 16 vCPUs (Intel Xeon)."]}}